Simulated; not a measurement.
{"fragment": "CF2O", "formula": "COF2", "face": "Ir(100)", "about": "Part of a network of reactions for the thermal atomic layer deposition of Ir on itself. The slab was cut from the crystal at rev-vdW-DF2's lattice (a = 3.859 Å), and is 7.7 Å thick, with its lowest 60% of atoms held. In rev-vdW-DF2 its surface energy is 22% above that of the lowest face that was tried, (111). In rev-vdW-DF2's tests of this slab with Cl, CO and an adatom, a finer k-mesh than the energies' moved an energy of adsorption by up to 0.009 eV (0.5%), a wider cell (where the site was the same) by 0.02 eV (0.9%), and more held layers by 0.06 eV (3.3%), where the percentages are of those energies' mean size. This face is as it was cut. A real clean Ir(100) takes on a denser, nearly hexagonal top layer, which many adsorbates undo, and which wasn't calculated.", "method": "Plane-wave PAW DFT. rev-vdW-DF2 made the structures and vibrations, from starts that learned potentials proposed, and r²SCAN+rVV10, optB88-vdW and RPBE are single points on those structures. optB88-vdW is close kin to rev-vdW-DF2, so their agreement shows little, and RPBE has no dispersion, so it binds large fragments too weakly. A star marks what is adsorbed. Each fragment is alone in its cell on a clean face, where a film that grows is crowded and rough. Energies are electronic, with no zero-point energy unless they say so. The slab is Ir80, with its lowest 48 atoms held, in a cell of 1.19 nm² by 22.5 Å, with a dipole correction. Its k-mesh is 2×2 shifted for structures and 3×3 shifted for energies, which are extrapolated from a Gaussian smearing of 0.2 eV. Each energy had a search for lower electronic states. rev-vdW-DF2's also tested for a magnet, and the other methods have spin only where it found one. Free molecules and solids were relaxed in rev-vdW-DF2 too, in cells and meshes of their own, and each method has one cutoff for them and the slab. Atoms count as bonded within 1.22 times the sum of their covalent radii plus 0.1 Å, and hollows of different stacking aren't told apart. Wavenumbers are with the slab held still, so by the reduced mass the stretch of a bond to one of its atoms is too low, by up to about half where that atom is much the lighter.", "search": "The learned potential PET-MAD relaxed 112 starts, which were made by docking it at random sites. It then tried 64 changes to the lowest. Another learned potential relaxed 144 more starts. DFT relaxed 3 of the proposed structures.", "known_errors": ["Against 9 binding energies of H, O and small molecules on Ru, Rh and Ir, derived from measurements, the mean absolute error was 0.33 eV (29% of the mean size) in rev-vdW-DF2, 0.49 (43%) in r²SCAN+rVV10, 0.33 (29%) in optB88-vdW and 0.29 (25%) in RPBE. In rev-vdW-DF2, all of them were too strong. RPBE's error is mostly that of NH₃ and two alkanes, which it binds too weakly or not at all. In rev-vdW-DF2, 7 differences between them of over 0.2 eV (0.61 on average) were 25% off, and 100% had the right sign. So rev-vdW-DF2 missed our pass mark (0.2 eV and 25%, with differences under 50% off and 85% right in sign). Trends between faces are barely tested. No measured case had a halogen, a precursor or a large ligand, or was on Mo or a compound.", "A random 75 early fragments were searched again, about three times as hard and from another seed. In rev-vdW-DF2 that found a state over 0.1 eV lower (3% of a mean formation energy) in 6 of them, by at most 0.8 eV. The larger ones among them had had about 50 to 65 starts on PET-MAD, where later ones have 112."], "first_starts_that_became_something_else_on_PET-MAD": {"CFO* + F*": 26, "CO* + 2 F*": 3}, "adsorption_energy_eV": {"reaction": "CF2O(g) → CF2O*", "rev-vdW-DF2": -0.66, "r²SCAN+rVV10": -0.89, "optB88-vdW": -0.69, "RPBE": 0.13, "range": "1.02 eV, 172% of their mean size (0.23 eV without RPBE)", "signs": "differ, but only by RPBE's"}, "formation_energy_eV": {"reaction": "H2O(g) + CH4(g) + 2 HF(g) → CF2O* + 4 H2(g)", "rev-vdW-DF2": 2.11, "r²SCAN+rVV10": 2.11, "optB88-vdW": 1.99, "RPBE": 3.12, "range": "1.13 eV, 48% of their mean size (0.12 eV without RPBE)", "signs": "agree"}, "desorption": {"about": "Whole, by detailed balance with an ideal gas, assuming that every collision sticks with no barrier, on 15 sites a nm². It may react sooner. The adsorbate's atoms vibrate harmonically on a rigid slab, with imaginary modes and those under 50 cm⁻¹ raised to that, which understates the entropy of what is loosely bound.", "°C": [200, 300, 400], "rev-vdW-DF2_zero_point_change_on_adsorbing_eV": -0.01, "free_energy_of_adsorption_at_10_Pa_eV": {"rev-vdW-DF2": [0.6, 0.86, 1.11], "r²SCAN+rVV10": [0.36, 0.62, 0.88], "optB88-vdW": [0.56, 0.82, 1.07]}, "log10_rate_constant_per_s": {"rev-vdW-DF2": [10.4, 11.5, 12.2], "r²SCAN+rVV10": [7.9, 9.4, 10.5], "optB88-vdW": [10.0, 11.2, 12.0], "range": [2.5, 2.1, 1.7]}, "unbound_at_this_structure_or_too_weakly_bound_for_a_rate_in": ["RPBE"]}, "in_rev-vdW-DF2": {"bonded": "O to 1 Ir; C to 1 Ir", "bonds_to_the_slab_Å": {"O1–Ir(s)": [2.02], "C2–Ir(s)": [2.11]}, "own_bonds_Å": {"O1–C2": 1.34, "C2–F3": 1.38, "C2–F4": 1.38}, "bader_charge_e": -0.62, "bader_charges_e": {"O1": -0.96, "C2": 1.56, "F3": -0.61, "F4": -0.61}, "work_function_eV": {"clean": 5.81, "with_it": 6.22}, "d_band_centre_of_the_bonded_atoms_when_clean_eV": -2.02, "largest_move_of_a_slab_atom_Å": 0.08, "wavenumbers_cm-1": "38 84 130 201 225 389 498 523 746 895 927 1024", "poses_and_their_eV_above_it_on_the_structures_mesh": [["O to 1 Ir; C to 1 Ir", 0.0], ["O to 2 Ir; C to 1 Ir", 0.05]], "structure_Å": "O1 0.00 0.00 2.00; C2 1.34 0.00 2.02; F3 1.81 -1.09 2.73; F4 1.81 1.10 2.72; Ir(s) -0.63 0.00 0.08; Ir(s) 2.11 0.00 0.06"}, "run_times": ["a search for a fragment's poses with the learned potential PET-MAD (84 atoms): 895 s on 16 vCPUs (Intel Xeon).", "relaxations with a learned potential, and not DFT (84 atoms): 15 s on one shared H100.", "rev-vdW-DF2 relaxation of a slab, 4 runs (80 to 84 atoms): 58 to 126 s each on 16 vCPUs (AMD EPYC, Intel Xeon).", "rev-vdW-DF2 single point on a slab, with a search for lower electronic states, 4 runs (80 to 84 atoms): 42 to 414 s each on 16 vCPUs (AMD EPYC).", "r²SCAN+rVV10 single point on a slab, with a search for lower electronic states, 2 runs (80 to 84 atoms): 184 to 655 s each on 16 vCPUs (AMD EPYC, Intel Xeon).", "optB88-vdW single point on a slab, with a search for lower electronic states, 2 runs (80 to 84 atoms): 61 to 99 s each on 16 vCPUs (AMD EPYC, Intel Xeon).", "RPBE single point on a slab, with a search for lower electronic states, 2 runs (80 to 84 atoms): 84 to 187 s each on 16 vCPUs (Intel Xeon).", "rev-vdW-DF2 force constants of an adsorbate by finite differences in the DFT code (84 atoms): 463 s on 16 vCPUs (AMD EPYC)."]}